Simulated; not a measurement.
{"formula": "MgMn2FeC", "space_group": "P4/mmm", "property": "plasma frequency and Fermi velocity", "method": {"name": "r²SCAN", "program": "The DFT code and BoltzTraP2 26.3.1", "known_error": "In our tests on 28 metals, its plasma frequencies missed the measured ones by 13% in the median and were mostly too high, most of all in the magnets Fe and FeSn, at 1.7 and 2.6 times the measured."}, "notes": ["BoltzTraP2 interpolated the bands from 4777 irreducible k-points. The sums over the Fermi surface are at 300 K, without spin–orbit coupling, averaged over magnetic domains. The plasma frequency is Drude's, unscreened. All electrons are taken to have one mean free path λ, which isn't calculated. Correlations that make electrons heavier are left out.", "These are the figures of the magnetic order that is given, and can change much with that order.", "The remaining notes are on the crystal's structure and ground state.", "r²SCAN puts the magnetic metals Cr, Fe and Co too low in energy beside many of their compounds, so one that has been made can seem unstable, most of all where that element is among its competing phases.", "A non-collinear magnetic order, of which none was calculated, may be lower.", "r²SCAN can give a metal moments that are too large, or that the real one lacks, and can choose the wrong order.", "r²SCAN's large moments on Mn made several metals' volumes over 5% too large in our tests."], "caution": "The crystal's structure or ground state is in some doubt; see the notes after the results.", "values": {"plasma_frequency_eV": 2.16, "rms_fermi_velocity_1e5_m_per_s": 2.15, "resistivity_times_mean_free_path_1e-16_ohm_m2": 25.0, "lowest_plasma_frequency_eV": 2.1, "highest_plasma_frequency_eV": 2.19, "resistivity_times_mean_free_path_along_best_axis_1e-16_ohm_m2": 24.7, "resistivity_times_mean_free_path_along_worst_axis_1e-16_ohm_m2": 25.6}, "structure": {"cell": {"a": 4.051, "c": 3.861}, "sites": [["Mg", "1a", 0, 0, 0], ["Mn", "2e", 0, 0.5, 0.5], ["Fe", "1c", 0.5, 0.5, 0], ["C", "1d", 0.5, 0.5, 0.5]], "relaxed_in": "r²SCAN", "starting_structure": "a calculated one from the Alexandria database"}, "ground_state": {"method": "r²SCAN", "program": "dft", "energy_above_hull_meV_per_atom": 53, "magnetic_order": "antiferromagnetic"}, "notes_on_the_results": {"notes": ["The plasma frequency is 2.19 eV in the ab plane and 2.10 along c, with a root mean square of 2.16. On their own k-mesh, these sums have 0.49 states per eV and atom at the Fermi level.", "The resistivity times λ is 24.7 × 10⁻¹⁶ Ω m² in the ab plane and 25.6 along c, with a harmonic mean of 25.0.", "The remaining notes are on the crystal's structure and ground state.", "In its magnetic order, a distortion strains the crystal by up to 0.9% and shifts atoms by up to 0.05 Å, which is averaged out in the structure that is given."]}, "run_times": {"this_property": ["r²SCAN single point with band energies, 23 runs (20 atoms, 405 k-points, spin-polarised): from 43 s (bands at 85 k-points) to 2.1 min (bands at 320 k-points) on 16 vCPUs (AMD EPYC), summing to 31 min.", "BoltzTraP2, band interpolation and Boltzmann transport, 4 runs (20 atoms, 14 bands): from 4 s (85 irreducible k-points) to 13 s (1,668 irreducible k-points) on 4 vCPUs (Intel Xeon), summing to 26 s.", "BoltzTraP2, band interpolation and Boltzmann transport (20 atoms, 14 bands, 4,777 irreducible k-points): 67 s on 32 vCPUs (AMD EPYC).", "Together these used 8.9 vCPU-hours."]}}